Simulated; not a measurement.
{"formula": "ZnIn6Sn2", "space_group": "C2/m", "property": "relaxed structure and formation energy", "method": {"name": "r²SCAN", "program": "dft", "known_error": "On alloys and other crystals with few anions or none in our tests, it missed measured formation enthalpies by 0.05 eV per atom and volumes by 1.5% on average. Its competing phases and elements may have used any of our builds. Put on one zero, their energies agreed within 0.13 meV per atom in nine of ten, but about one magnetic run in fifty ended in another state."}, "notes": ["A learned potential took the relaxation's first steps, and DFT finished it. No distortion of lower symmetry was looked for, except any that an order of spins or orbitals brings, so the crystal may be unstable against one.", "The values with spin–orbit coupling rest on a further run, with no atom moved. All the others leave it out.", "The hull is built from a list of measured and predicted phases of these elements, in the same method. Most of those were relaxed by a learned potential and then loosely by DFT, which in a few left the potential's cell as it was.", "The states at the Fermi level are averaged over about 0.1 eV.", "A label such as In1 counts that element's sites, in the structure's order.", "The formation energy is relative to hcp Zn, tetragonal In and grey Sn.", "Our list of phases has no other structure of this formula, so none was compared.", "r²SCAN puts grey tin, the reference for Sn, about 0.1 eV per atom too far below white tin, the metal (against the real difference in Mehl et al., arXiv:2010.07168). So a metal's formation energy can be about 0.1 eV too high for each Sn atom, as our fit to measured intermetallics also finds, with a wide scatter. That changes its energy above the hull only where elemental Sn is a competing phase."], "structure": {"cell": {"a": 16.792, "b": 3.312, "c": 8.343, "beta": 98.93}, "sites": [["Zn", "2a", 0, 0, 0], ["In", "4i", 0.0927, 0, 0.6236], ["In", "4i", 0.2317, 0, 0.3293], ["In", "4i", 0.3381, 0, 0.0345], ["Sn", "4i", 0.4371, 0, 0.7298]], "relaxed_in": "r²SCAN", "before_relaxation": {"source": "a calculated one from the Alexandria database", "space_group": "C2/m", "cell": {"a": 16.754, "b": 3.441, "c": 8.294, "beta": 99.83}, "sites": [["Zn", "2a", 0, 0, 0], ["In", "4i", 0.1004, 0, 0.6226], ["In", "4i", 0.2261, 0, 0.3254], ["In", "4i", 0.3401, 0, 0.0272], ["Sn", "4i", 0.4456, 0, 0.7213]]}}, "values": {"formation_energy_eV_per_atom": 0.083, "energy_above_hull_meV_per_atom": 87, "cohesive_energy_eV_per_atom": 2.4, "band_gap_eV": 0.0, "states_at_fermi_level_per_eV_per_atom": 0.42, "unenhanced_sommerfeld_coefficient_mJ_per_K2_per_mol_of_atoms": 1.0, "density_g_per_cm3": 7.18, "volume_Å3_per_atom": 25.47, "magnetic_order": "none", "formation_energy_with_spin_orbit_eV_per_atom": 0.084, "band_gap_with_spin_orbit_eV": 0.0, "states_at_fermi_level_with_spin_orbit_per_eV_per_atom": 0.42, "dimensions_of_bonding": 3, "is_polar": false, "nearest_neighbours_Å": {"Zn–Sn": 2.86, "Zn–In": 3.23, "In–Sn": 3.25, "In–In": 3.26}, "neighbours": {"Zn": "4 Sn at 2.86 Å, 4 In at 3.23 Å and 2 Zn at 3.31 Å", "In1": "8 In at 3.31 to 3.64 Å and 4 Sn (2 at 3.33 and 2 at 3.35 Å)", "In2": "2 Sn at 3.25 Å and 10 In at 3.26 to 3.64 Å [cuboctahedron]", "In3": "2 Zn at 3.23 Å, 1 Sn at 3.25 Å and 9 In at 3.26 to 3.50 Å", "Sn": "2 Zn at 2.86 Å (71° apart), 7 In (3 at 3.25, 2 at 3.33 and 2 at 3.35 Å) and 2 Sn at 3.31 Å"}, "lowest_mixture_of_other_formulas": [{"formula": "In", "share_of_atoms": 0.444}, {"formula": "ZnIn2", "space_group": "Fm-3m", "share_of_atoms": 0.333, "formation_energy_eV_per_atom": -0.011, "structure_is_from": "Alexandria"}, {"formula": "Sn", "share_of_atoms": 0.222}], "energy_above_that_mixture_meV_per_atom": 87}, "notes_on_the_results": {"notes": ["No moments survive from a start with parallel spins."]}, "run_times": {"relaxation_and_ground_state": ["The learned potential PET-MAD, first guess at the structure, which DFT may not use (9 atoms): 16 s on 4 vCPUs (AMD EPYC).", "r²SCAN single point, 2 runs (9 atoms): 12 s (150 k-points, light settings) and 15 s (60 k-points, spin-polarised) on 4 vCPUs (AMD EPYC).", "r²SCAN single point (9 atoms, 150 k-points, spin-polarised, light settings): 8 s on 16 vCPUs (AMD EPYC).", "r²SCAN relaxation, 2 runs (9 atoms, 7 steps): 17 s (192 k-points) and 25 s (450 k-points) on 16 vCPUs (AMD EPYC).", "r²SCAN single point with band energies (9 atoms, 192 k-points, bands at 264 k-points): 14 s on 16 vCPUs (AMD EPYC).", "r²SCAN single point with density of states (9 atoms, 96 k-points, 768-point k-mesh for the density of states): 11 s on 16 vCPUs (AMD EPYC).", "r²SCAN+SOC single point with density of states (9 atoms, 96 k-points, 768-point k-mesh for the density of states): 38 s on 16 vCPUs (AMD EPYC).", "Together these used 33 vCPU-minutes."]}}